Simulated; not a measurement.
{"formula": "Mg6PdAg3", "space_group": "P2_1/m", "property": "Bader charges", "method": {"name": "r²SCAN, with Bader's analysis of the density", "program": "our DFT code", "known_error": "In our tests on over 100 crystals, our DFT code's and VASP's mean charges of an element differed by 0.01 e in the median, and by about 0.3 e at most, in perchlorates, where our DFT code's match a calculation with all the electrons."}, "notes": ["Sites are numbered by element in the order of the structure's list, and are given only where an element's atoms differ by 0.05 e or more.", "A Bader charge is not an oxidation state: in a salt it's usually smaller, and in an alloy it also counts how the atoms share the space.", "Our own script averages the atoms' charges, and gives any maximum of the density on a bond between two like atoms of a non-metal or metalloid to those atoms.", "Electrons between the atoms, as in an electride, count as an atom's unless the density has a maximum there."], "structure": {"cell": {"a": 8.146, "b": 4.646, "c": 9.939, "beta": 105.08}, "sites": [["Mg", "2e", 0.0381, 0.25, 0.4038], ["Mg", "2e", 0.2677, 0.25, 0.9952], ["Mg", "2e", 0.3518, 0.25, 0.2997], ["Mg", "2e", 0.4332, 0.25, 0.6084], ["Mg", "2e", 0.647, 0.25, 0.1826], ["Mg", "2e", 0.8569, 0.25, 0.8138], ["Pd", "2e", 0.5556, 0.25, 0.8882], ["Ag", "2e", 0.1444, 0.25, 0.7045], ["Ag", "2e", 0.7412, 0.25, 0.5103], ["Ag", "2e", 0.9555, 0.25, 0.1046]], "relaxed_in": "r²SCAN", "starting_structure": "a calculated one from the Alexandria database"}, "values": {"mean_charges_e": {"Mg": 1.48, "Pd": -3.01, "Ag": -1.96}, "charges_of_unlike_sites_e": {"Mg1": 1.52, "Mg2": 1.54, "Mg3": 1.26, "Mg4": 1.49, "Mg5": 1.54, "Mg6": 1.52, "Ag1": -1.59, "Ag2": -2.47, "Ag3": -1.81}, "mean_basin_volumes_Å3": {"Mg": 6.9, "Pd": 39.3, "Ag": 33.6}}, "ground_state": {"method": "r²SCAN", "program": "our DFT code", "energy_above_hull_meV_per_atom": 23, "magnetic_order": "none"}, "run_times": {"this_property": ["Our DFT code, r²SCAN single point with Bader charges (20 atoms, 240 k-points): 25 s on 16 vCPUs (AMD EPYC)."]}}